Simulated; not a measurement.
{"formula": "Cd2RhNpO8", "space_group": "Cmmm", "property": "effective masses", "method": {"name": "r²SCAN without spin–orbit coupling or phonons, as the bare bands' conductivity masses, averaged over each edge's carriers at 300 K", "program": "The DFT code and BoltzTraP2 26.3.1", "known_error": "We have no test on magnets or on bands as narrow as its electrons', whose masses depend strongly on the functional, and whose real carriers often hop as small polarons."}, "notes": ["A carrier's mass is the harmonic mean over directions.", "The distance to the next band is the least at one k-point, among the states within 0.1 eV of the edge.", "The masses are averaged over magnetic domains.", "The moments are held in their order, which a real crystal may have lost at 300 K. Another order, even of nearly the same energy, can halve or double a heavy mass.", "Values are capped at 50 mₑ. A heavier mass is only rough, and the interpolation's noise can make it far too light.", "In reality an actinide's 5f bands are much changed by spin–orbit coupling and by correlation, which are left out, so the figures for any edge that is made of them are only a rough guide.", "The remaining notes are on the crystal's structure and ground state.", "The magnetic orders were compared without spin–orbit coupling, which is strong on Rh, and can change which is lowest.", "r²SCAN can choose the wrong magnetic order, or give one to a crystal that really has none."], "caution": "Some of these results are doubtful; see the notes after them.", "values": {"electron_mass_mₑ": "over 50", "electron_masses_by_direction_mₑ": {"along b": 48, "along a": "over 50", "along c": "over 50"}, "electron_density_of_states_mass_mₑ": 29, "effective_density_of_conduction_states_at_300_K_per_cm3": 3.9e+21, "distance_to_the_next_conduction_band_of_its_spin_eV": 0.0, "hole_mass_mₑ": 1.7, "hole_masses_by_direction_mₑ": {"along a": 1.4, "along b": 1.7, "along c": 2.2}, "hole_density_of_states_mass_mₑ": 2.7, "effective_density_of_valence_states_at_300_K_per_cm3": 1.1e+20, "distance_to_the_next_valence_band_of_its_spin_eV": 0.12}, "structure": {"cell": {"a": 6.902, "b": 7.165, "c": 6.413}, "sites": [["Cd", "4k", 0, 0, 0.2394], ["Rh", "2b", 0.5, 0, 0], ["Np", "2c", 0.5, 0, 0.5], ["O", "4g", 0.2315, 0, 0], ["O", "4h", 0.2203, 0, 0.5], ["O", "8n", 0, 0.3203, 0.2468]], "relaxed_in": "r²SCAN", "starting_structure": "a calculated one from the Alexandria database"}, "ground_state": {"method": "r²SCAN", "program": "dft", "energy_above_hull_meV_per_atom": 121, "magnetic_order": "antiferromagnetic"}, "notes_on_the_results": {"notes": ["Electrons: 48.1 mₑ along b, 77 along a and 1600 along c, with a harmonic mean of 87. Their density-of-states mass, with all bands and valleys, is 28.9 mₑ. At the edge's own wavevector, the next band of its spin lies 0.03 eV higher. Among the states within 0.1 eV of the edge, that vertical distance falls to zero.", "The gap of these bands, 0.33 eV, is well under HSE06's, 1.75, but HSE06 can overstate the gaps of such compounds, so either may be the nearer.", "The real crystal may be a metal, without these band edges.", "The magnetic cell is twice as large as the crystal's primitive cell. That folds the bands, so the next band can be the same one, brought from another wavevector.", "A check of the slopes at some points suggests that the interpolation makes the electrons about 9% too heavy.", "The remaining notes are on the crystal's structure and ground state.", "Without a U, the gap in r²SCAN of a compound with moments on an open d shell can be several times too narrow."]}, "run_times": {"this_property": ["r²SCAN single point with band energies, 5 runs (24 atoms, 128 k-points, spin-polarised): from 28 s (bands at 54 k-points) to 83 s (bands at 320 k-points) on 16 vCPUs (AMD EPYC), summing to 4.9 min.", "BoltzTraP2, band interpolation and Boltzmann transport (24 atoms, 14 bands, 561 irreducible k-points): 7 s on 4 vCPUs (AMD EPYC).", "Together these used 79 vCPU-minutes."]}}